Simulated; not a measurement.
{"formula": "HfZrBi4", "space_group": "I422", "property": "relaxed structure and formation energy", "method": {"name": "r²SCAN+rVV10", "program": "dft"}, "notes": ["A learned potential took the relaxation's first steps, and DFT finished it. No distortion of lower symmetry was looked for, except any that an order of spins or orbitals brings, so the crystal may be unstable against one.", "The hull is built from a list of measured and predicted phases of these elements, in the same method. Most of those were relaxed by a learned potential and then loosely by DFT, which in a few left the potential's cell as it was.", "In our tests the cohesive energies of 22 transition metals missed by 0.4 eV per atom on average, and a compound carries its elements' errors in proportion.", "Without spin–orbit coupling, which lowers free atoms of Tl, Pb, Bi and Po, the cohesive energy is too high.", "The states at the Fermi level are averaged over about 0.1 eV.", "Our list of phases has no other structure of this formula, so none was compared."], "values": {"formation_energy_eV_per_atom": -0.296, "energy_above_hull_meV_per_atom": 3, "cohesive_energy_eV_per_atom": 4.11, "band_gap_eV": 0.0, "states_at_fermi_level_per_eV_per_atom": 0.23, "unenhanced_sommerfeld_coefficient_mJ_per_K2_per_mol_of_atoms": 0.54, "density_g_per_cm3": 11.73, "volume_Å3_per_atom": 26.09, "magnetic_order": "none", "formation_energy_with_spin_orbit_eV_per_atom": -0.259, "band_gap_with_spin_orbit_eV": 0.0, "states_at_fermi_level_with_spin_orbit_per_eV_per_atom": 0.39, "dimensions_of_bonding": 3, "is_polar": false, "nearest_neighbours_Å": {"Bi–Bi": 3.05, "Hf–Zr": 3.11}, "neighbours": {"Hf": "2 Zr at 3.11 Å and 8 Bi at 3.11 Å", "Zr": "2 Hf at 3.11 Å and 8 Bi at 3.11 Å", "Bi": "1 Bi at 3.05 Å, 2 Zr at 3.11 Å and 2 Hf at 3.11 Å"}, "lowest_mixture_of_other_formulas": [{"formula": "HfBi2", "space_group": "I4/mcm", "share_of_atoms": 0.5, "formation_energy_eV_per_atom": -0.211, "structure_is_from": "Alexandria"}, {"formula": "ZrBi2", "space_group": "Pnnm", "share_of_atoms": 0.5, "formation_energy_eV_per_atom": -0.387, "structure_is_from": "the Materials Project"}], "energy_above_that_mixture_meV_per_atom": 3}, "structure": {"cell": {"a": 7.096, "c": 6.217}, "sites": [["Hf", "2a", 0, 0, 0], ["Zr", "2b", 0, 0, 0.5], ["Bi", "8j", 0.152, 0.652, 0.25]], "relaxed_in": "r²SCAN+rVV10", "before_relaxation": {"source": "a calculated one from the Open Quantum Materials Database", "space_group": "I422", "cell": {"a": 7.159, "c": 6.198}, "sites": [["Hf", "2a", 0, 0, 0], ["Zr", "2b", 0, 0, 0.5], ["Bi", "8j", 0.1527, 0.6527, 0.25]]}}, "notes_on_the_results": {"notes": ["The values with spin–orbit coupling rest on a further run, with no atom moved. All the others leave it out. In our tests on four compounds of Pb, formation energies lay 0.12 eV per atom below measured enthalpies on average without the coupling, and 0.03 below with it. The coupling's change in the states at the Fermi level is only rough, above all near a band's edge, since its tetrahedra aren't corrected for the bands' curvature. The states vary steeply with energy near the Fermi level, so their average can be far from the density at that level itself.", "The formation energy is relative to hcp Hf, ω-Zr (lower in r²SCAN+rVV10 than its usual form) and rhombohedral Bi.", "The relaxed crystal is itself among the listed phases, one from OQMD.", "No lower state came from starting with parallel or opposed spins.", "Its electrons could fill whole bands, but these overlap the next by at least 0.78 eV."], "on_the_method": {"known_error": "On compounds with a large volume per atom in our tests, it missed measured formation enthalpies by 0.06 eV per atom and volumes by 1.7% on average. Its competing phases and elements may have used any of our builds. Put on one zero, their energies agreed within 0.13 meV per atom in nine of ten, but about one magnetic run in fifty ended in another state."}}, "run_times": {"relaxation_and_ground_state": ["The learned potential PET-MAD, first guess at the structure, which DFT may not use (6 atoms): 13 s on 4 vCPUs (AMD EPYC).", "r²SCAN+rVV10 single point, 7 runs: from 9 s (6 atoms, 6×6×6 k-mesh, light settings) to 33 s (12 atoms, 108 k-points, spin-polarised, light settings) on 4 vCPUs (AMD EPYC), summing to 1.8 min.", "r²SCAN+rVV10 single point, 2 runs (12 atoms, 108 k-points, spin-polarised, light settings): 15 to 16 s each on 16 vCPUs (AMD EPYC).", "r²SCAN+rVV10 relaxation (6 atoms, 256 k-points, 6 steps): 19 s on 4 vCPUs (AMD EPYC).", "r²SCAN+rVV10 single point with band energies (6 atoms, 7×7×7 k-mesh, bands at 146 k-points): 12 s on 16 vCPUs (AMD EPYC).", "r²SCAN+rVV10 single point with density of states (6 atoms, 5×5×5 k-mesh, 10×10×10 k-mesh for the density of states): 16 s on 4 vCPUs (AMD EPYC).", "r²SCAN+rVV10+SOC single point with density of states (6 atoms, 5×5×5 k-mesh, 10×10×10 k-mesh for the density of states): 18 s on 16 vCPUs (AMD EPYC).", "Together these used 27 vCPU-minutes."]}}